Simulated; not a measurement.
{"formula": "Ba3Ag2S4", "space_group": "C2/m", "property": "effective masses", "method": {"name": "r²SCAN+rVV10 without spin–orbit coupling or phonons, as the bare bands' conductivity masses, averaged over each edge's carriers at 300 K", "program": "The DFT code and BoltzTraP2 26.3.1", "known_error": "In our tests against HSE06 with spin–orbit coupling, r²SCAN's mean masses were 8% off for the electrons of 12 semiconductors and 13% off for the holes of nine, which were mostly too light."}, "notes": ["A carrier's mass is the harmonic mean over directions.", "The distance to the next band is the least at one k-point, among the states within 0.1 eV of the edge.", "The remaining notes are on the crystal's structure and ground state.", "r²SCAN+rVV10 puts Cu's and Ag's filled d levels too high, so such a compound's gap is typically 0.6 to 1.1 eV too narrow, and can close."], "structure": {"cell": {"a": 14.461, "b": 4.246, "c": 9.272, "beta": 124.04}, "sites": [["Ag", "4i", 0.3161, 0, 0.625], ["Ba", "2a", 0, 0, 0], ["Ba", "4i", 0.3662, 0, 0.278], ["S", "4i", 0.0833, 0, 0.4015], ["S", "4i", 0.32, 0, 0.9065]], "relaxed_in": "r²SCAN+rVV10", "starting_structure": "a calculated one from the Alexandria database"}, "values": {"electron_mass_mₑ": 0.39, "electron_masses_by_direction_mₑ": {"along c": 0.36, "along b": 0.38, "normal to the bc plane": 0.45}, "electron_density_of_states_mass_mₑ": 0.38, "effective_density_of_conduction_states_at_300_K_per_cm3": 5.8e+18, "conduction_bottom_at": "Γ", "distance_to_the_next_conduction_band_eV": 0.54, "hole_mass_mₑ": 1.3, "hole_masses_by_direction_mₑ": {"along b": 0.57, "at 5° from the normal to the bc plane": 2.1, "at 5° from c": 8.1}, "hole_density_of_states_mass_mₑ": 2.5, "effective_density_of_valence_states_at_300_K_per_cm3": 9.8e+19, "valence_top_at": "Γ", "distance_to_the_next_valence_band_eV": 0.01}, "ground_state": {"method": "r²SCAN+rVV10", "program": "dft", "energy_above_hull_meV_per_atom": 10, "magnetic_order": "none"}, "run_times": {"this_property": ["r²SCAN+rVV10 single point with band energies, 6 runs (9 atoms, 48 k-points): from 6 s (bands at 69 k-points) to 12 s (bands at 271 k-points) on 16 vCPUs (AMD EPYC), summing to 48 s.", "r²SCAN+rVV10 single point with band energies (9 atoms, 48 k-points, bands at 1 k-point): 6 s on 4 vCPUs (AMD EPYC).", "BoltzTraP2, band interpolation and Boltzmann transport (9 atoms, 6 bands, 635 irreducible k-points): 26 s on 4 vCPUs (Intel Xeon).", "Together these used 15 vCPU-minutes."]}}